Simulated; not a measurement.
{"formula": "Co2FeSnO6", "space_group": "R3", "property": "electric field gradients and quadrupole couplings", "method": {"name": "r²SCAN+U (U = 2.3 eV on Co and 2.5 eV on Fe)", "program": "dft", "known_error": "In our tests on 74 crystals, none a known magnet or with a U, 83 quadrupole couplings lay typically 10% from the measured ones, but small ones can be far off, and in four salts with nearly degenerate d orbitals Fe's Mössbauer splittings were mostly 1.6 to 3 times too large."}, "notes": ["The gradients are for atoms at rest. Vzz is the tensor's principal value of largest size. A coupling is the size of eQVzz/h, for the isotope's tabulated quadrupole moment Q (Stone, IAEA, INDC(NDS)-0833, 2021). A site's number counts its element's sites in the structure's order.", "Spin–orbit coupling is left out, which can move the gradients at and beside Sn. In our tests it moved some heavy elements' by next to nothing, and Bi's in Bi₂Se₃ by over half.", "The gradients are those of the magnetic state, whose order, uneven filling of the orbitals or slight distortion can give a site a gradient or an asymmetry that the structure's symmetry forbids. Where it makes a site's atoms differ, the largest is given. An NQR line leaves out the hyperfine field of that order, which would split it.", "The remaining notes are on the crystal's structure and ground state.", "In our tests on oxides, the gap in r²SCAN with a U missed measured ones by 0.5 eV on average, and was about as often too wide as too narrow.", "r²SCAN+U can choose the wrong magnetic order, or give one to a crystal that really has none."], "caution": "Some of these results are doubtful; see the notes after them.", "values": {"sites": {"Co1": {"Vzz_1e21_V_per_m2": -0.99, "asymmetry": 0.0, "Vzz_axis": "along c", "isotope": "59Co", "quadrupole_coupling_size_MHz": 10.1, "highest_NQR_line_MHz": 2.16}, "Co2": {"Vzz_1e21_V_per_m2": 10.0, "asymmetry": 0.0, "Vzz_axis": "along c", "isotope": "59Co", "quadrupole_coupling_size_MHz": 102, "highest_NQR_line_MHz": 21.8}, "Fe": {"Vzz_1e21_V_per_m2": 2.63, "asymmetry": 0.0}, "Sn": {"Vzz_1e21_V_per_m2": 4.23, "asymmetry": 0.0}, "O1": {"Vzz_1e21_V_per_m2": -6.9, "asymmetry": 0.81, "isotope": "17O", "quadrupole_coupling_size_MHz": 4.27, "highest_NQR_line_MHz": 1.17}, "O2": {"Vzz_1e21_V_per_m2": -4.81, "asymmetry": 0.5, "isotope": "17O", "quadrupole_coupling_size_MHz": 2.98, "highest_NQR_line_MHz": 0.855}}}, "structure": {"cell": {"a": 5.094, "c": 13.772}, "sites": [["Co", "3a", 0, 0, 0], ["Co", "3a", 0, 0, 0.4843], ["Fe", "3a", 0, 0, 0.6951], ["Sn", "3a", 0, 0, 0.2019], ["O", "9b", 0.0125, 0.3677, 0.2622], ["O", "9b", 0.0435, 0.6731, 0.7565]], "relaxed_in": "r²SCAN+U (U = 2.3 eV on Co and 2.5 eV on Fe)", "starting_structure": "a calculated one from the Alexandria database"}, "ground_state": {"method": "r²SCAN+U", "program": "dft", "energy_above_hull_meV_per_atom": 84, "magnetic_order": "ferrimagnetic"}, "notes_on_the_results": {"notes": ["By Löwdin's projections, Co1's d orbitals hold 7.23 electrons, and dxy + dx²−y² − (dxz + dyz)/2 − dz² is −0.04, with z along the axis of Vzz; Co2's d orbitals hold 7.24 electrons, and dxy + dx²−y² − (dxz + dyz)/2 − dz² is +0.32, with z along the axis of Vzz. These counts move charge from anions to cations, so they compare only between sites with like neighbours, and to about 0.03 electron. A positive imbalance makes Vzz more positive, but uneven p orbitals, which aren't counted, often outweigh it.", "Where the asymmetry is near 1, Vzz's sign and axis say little.", "The remaining notes are on the crystal's structure and ground state.", "The electrons with a U may settle in several states, and this is the lowest that a search found in this cell."]}, "run_times": {"this_property": ["r²SCAN+U single point with electric field gradients (10 atoms, 432 k-points, spin-polarised): 29 s on 16 vCPUs (AMD EPYC).", "r²SCAN+U single point (10 atoms, 432 k-points, spin-polarised): 34 s on 16 vCPUs (AMD EPYC).", "Together these used 17 vCPU-minutes."]}}